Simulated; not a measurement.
{"material": "amorphous Ge₇Se₉₃", "nominal_atomic_percent": {"Ge": 7.0, "Se": 93.0}, "how_its_cells_were_made": "A learned potential (a NEP) cooled 6 melts of about 100 atoms (starting temperature 1200 K) at 0.7 K/ps, under 0.3 GPa, and another, PET-MAD, annealed them. VASP, in r²SCAN+rVV10 without spin, then relaxed each glass's atoms and volume at 0 K. The melts were cooled under a load, which was chosen to bring six trial glasses near their measured densities. So fast a quench leaves more disorder than a real glass has, and the composition may really crystallise or unmix.", "cell": "Number 1 of 6. One cell's values scatter about the glass's.", "atoms_in_the_cell": {"Ge": 7, "Se": 93}, "structure": {"method": "A learned potential's quench, last relaxed in r²SCAN+rVV10 by our DFT code.", "cubic_cell_side_angstrom": 14.639, "positions_angstrom": {"Ge": [[10.22, 3.1, 13.76], [1.09, 10.6, 10.12], [12.38, 8.1, 1.42], [6.67, 9.62, 2.18], [4.24, 12.04, 10.44], [13.48, 7.99, 9.03], [10.06, 6.34, 14.38]], "Se": [[4.58, 2.89, 8.37], [13.38, 10.02, 2.39], [4.87, 2.53, 3.25], [7.82, 12.47, 14.51], [10.93, 8.78, 11.54], [1.12, 4.18, 11.56], [7.95, 4.3, 8.18], [14.02, 2.29, 8.49], [6.6, 8.23, 9.71], [7.53, 1.67, 1.07], [5.17, 4.19, 1.63], [12.33, 0.34, 13.04], [2.55, 13.0, 1.09], [13.88, 12.19, 5.12], [2.69, 10.91, 0.05], [12.52, 6.65, 3.33], [10.09, 8.38, 0.91], [8.09, 6.08, 13.13], [8.61, 2.23, 3.08], [4.69, 10.63, 3.1], [10.79, 8.53, 5.09], [14.12, 10.18, 8.43], [10.0, 10.56, 5.84], [4.79, 13.67, 1.17], [6.14, 3.34, 5.06], [11.38, 13.04, 1.23], [12.44, 11.96, 11.53], [13.58, 7.18, 14.25], [7.18, 7.62, 3.42], [3.31, 5.61, 1.81], [5.13, 7.17, 4.45], [1.19, 1.2, 13.72], [3.8, 6.85, 11.31], [9.78, 4.9, 4.94], [8.41, 11.17, 2.58], [1.2, 8.87, 4.95], [12.04, 14.13, 10.76], [0.1, 5.96, 3.24], [6.37, 11.35, 11.29], [0.1, 4.01, 1.9], [9.25, 4.41, 11.93], [2.89, 9.6, 2.02], [1.35, 11.17, 5.41], [7.07, 11.2, 7.72], [4.84, 8.41, 6.41], [10.82, 2.55, 9.79], [12.43, 2.68, 12.94], [2.44, 14.39, 4.1], [9.84, 13.66, 7.27], [4.86, 0.48, 13.93], [9.04, 0.16, 4.1], [4.44, 4.23, 6.48], [3.23, 2.08, 14.53], [8.28, 9.28, 8.5], [12.44, 4.06, 9.04], [11.16, 7.69, 9.43], [10.02, 6.64, 6.46], [13.28, 11.78, 0.82], [7.23, 13.3, 12.33], [11.95, 3.86, 4.78], [0.87, 3.02, 5.11], [6.21, 4.0, 9.72], [10.24, 4.42, 1.1], [8.16, 13.06, 8.73], [9.3, 0.96, 14.29], [11.38, 0.23, 4.03], [4.61, 12.91, 6.84], [4.25, 0.16, 5.52], [11.94, 6.13, 12.86], [0.44, 0.73, 4.91], [4.3, 13.91, 8.98], [1.26, 1.88, 11.46], [5.57, 6.84, 8.08], [7.89, 11.25, 4.93], [3.32, 10.11, 9.42], [9.19, 2.31, 8.09], [10.11, 11.97, 14.08], [1.26, 3.12, 7.46], [2.78, 12.98, 12.07], [5.3, 7.39, 14.61], [6.7, 9.31, 14.46], [3.43, 8.0, 13.35], [11.93, 1.74, 5.77], [13.99, 6.56, 7.2], [3.48, 4.65, 11.96], [11.69, 12.35, 8.18], [0.27, 7.32, 10.8], [1.65, 4.84, 0.34], [13.47, 13.41, 7.12], [10.28, 10.99, 11.08], [0.89, 12.9, 10.66], [1.51, 7.45, 6.8], [0.43, 9.32, 12.02]]}}, "density": {"method": "The volume that VASP's r²SCAN+rVV10 gave after the learned potential's quench.", "known_error": "It was about 4% under the measured density in 32 chalcogenide glasses and films.", "g_per_cm3": 4.16}, "thermal_conductivity": {"method": "Calculated by the harmonic theory of Allen and Feldman, in r²SCAN+rVV10 without spin, by our plane-wave PAW DFT code. That relaxed the cell's atoms again at its volume, to 0.003 eV/Å, and found its force constants by perturbation theory, at 300 eV and Γ. They were interpolated to 4×4×4 wavevectors, with the long-ranged forces of the Born charges. A mode's diffusivity sums its couplings to the others by the heat flux, and we gave that sum's delta function a Gaussian's standard deviation of 0.36 meV, which is four spacings of the lower half of the modes. The modes have Bose–Einstein statistics, and the structure is frozen at every temperature. Anharmonicity, the long free paths of sound waves, any electrons' heat and a film's interfaces are left out.", "known_error": "It usually reads low, and it failed its check on changes. For about 35 chalcogenide glasses and films at room temperature, it gave a median of about 0.75 of the measured value, and 0.6 to 1.15 for eight in ten. Most bulk selenides read about 0.7, as did Ge₂Sb₂Te₅, the best-measured film, while one laboratory's films and two Te-rich glasses mostly read high. It followed the changes among bulk Ge–Ga–Se glasses, but among like tellurides it did worse than assuming none. Other temperatures are unchecked, and many such glasses soften or crystallise below 600 K.", "at_300_k_w_per_m_k": 0.129, "along_x_y_and_z_at_300_k_w_per_m_k": [0.126, 0.137, 0.125], "by_temperature_w_per_m_k": {"100 K": 0.12, "150 K": 0.125, "200 K": 0.127, "250 K": 0.128, "300 K": 0.129, "400 K": 0.13, "500 K": 0.13, "600 K": 0.13}}, "dielectric_response": {"method": "Perturbation theory in r²SCAN+rVV10 by our DFT code, on one shifted k-point, with the ions' part from the harmonic modes at Γ. One soft mode can dominate that part in a cell.", "known_error": "These weren't checked against measurements, and defect levels in a quenched cell's gap can inflate them. In 99 chalcogenide cells the electronic constant was a median 6% above that of a method in VASP, and the static one 9%.", "electronic_dielectric_constant": 6.98, "static_dielectric_constant": 8.54, "mean_born_charges_e": {"Ge": 2.25, "Se": -0.17}}, "run_times": ["r²SCAN+rVV10 relaxation, perturbation theory with a field and Allen–Feldman sums in our DFT code (100 atoms): 1,214 s on 16 vCPUs (AMD EPYC)."]}